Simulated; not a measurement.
{"formula": "Na2AgRhBr6", "space_group": "R3", "property": "spin–orbit splittings at the band edges", "method": {"name": "r²SCAN with spin–orbit coupling", "program": "dft", "known_error": "In our tests on 11 semiconductors with no atom heavier than tellurium, r²SCAN's split-off energies were typically 5% under the measured ones (in Carrier and Wei, arXiv:cond-mat/0403409), while its gaps are usually too narrow, and its spin splittings have had only one test against measurement (Sakano et al., arXiv:1205.3005)."}, "notes": ["The bands, and so the gap, were made self-consistent with spin–orbit coupling, with no atom moved.", "Coordinates of k are in the reciprocal axes of the conventional cell.", "The remaining notes are on the crystal's structure and ground state.", "r²SCAN+rVV10 puts Cu's and Ag's filled d levels too high, so such a compound's gap is typically 1 to 2 eV too narrow, and can close."], "caution": "Some of these results are doubtful; see the notes after them.", "structure": {"cell": {"a": 7.05, "c": 18.04}, "sites": [["Na", "3a", 0, 0, 0], ["Na", "3a", 0, 0, 0.487], ["Ag", "3a", 0, 0, 0.1982], ["Rh", "3a", 0, 0, 0.691], ["Br", "9b", 0.0212, 0.3979, 0.437], ["Br", "9b", 0.0612, 0.6968, 0.2761]], "relaxed_in": "r²SCAN+rVV10", "starting_structure": "a calculated one from the Alexandria database"}, "values": {"r²SCAN_gap_without_the_coupling_eV": 1.38, "r²SCAN_gap_with_the_coupling_eV": 1.35, "valence_top_at": "near k = (0.5, −0.44, 1.03)", "conduction_bottom_at": "zone-boundary point k = (0, 0.5, 1)", "valence_spin_splitting_meV": 7, "valence_spin_splitting_coefficient_α_eV_Å": 0.12, "conduction_spin_splitting_meV": 0, "conduction_spin_splitting_coefficient_α_eV_Å": "under 0.05"}, "ground_state": {"method": "r²SCAN+rVV10", "program": "dft", "energy_above_hull_meV_per_atom": 53, "magnetic_order": "none"}, "notes_on_the_results": {"notes": ["r²SCAN's gap with the coupling, 1.35 eV, is well under HSE06's with spin–orbit coupling, 2.29, which can make the spin splittings many times too large.", "Without the coupling, neither edge is a threefold level that lies clear of the other bands, so no split-off energy is given.", "Spins at the valence edge: the band's two branches lie 7.3 meV apart. The edge lies 0.058 Å⁻¹ from the zone-boundary point k = (0, 0.5, 1), where time reversal makes them meet, and 2.2 meV higher than the band there. Near that point they part by 2αk, with a linear coefficient α of 0.12 eV Å roughly along [3 2 2], under 0.05 roughly along [3 0 −1], and next to nothing at right angles to both. The edge's offset is partly in a direction with less splitting, and parts the levels only as 0.031 Å⁻¹ would at the largest α. The spins mix Rashba's pattern with a radial one. Their component along any one axis makes up at most 88% of their squared length, with each direction of k weighted by its splitting squared. The points that are equivalent to it, or nearly, have other axes, and over them all the share is 43%. Rashba's pattern makes up 28% of the spins' squared length, with the same weights.", "Spins at the conduction edge: the band's two branches lie within 1 meV of each other. Near the zone-boundary point k = (0, 0.5, 1) they have no splitting that is linear in k, or one with a coefficient under 0.05 eV Å. The fit gives about 0.011, which is too small to be resolved here."]}, "run_times": {"this_property": ["r²SCAN single point, 2 runs (10 atoms): 12 s (50 k-points) and 24 s (162 k-points) on 4 vCPUs (Intel Xeon).", "r²SCAN single point with band energies, 2 runs (10 atoms, 50 k-points): 12 s (bands at 7 k-points) and 28 s (bands at 41 k-points) on 4 vCPUs (Intel Xeon).", "r²SCAN+SOC single point with band energies (10 atoms, 50 k-points, with a search for the band edges over many further k-points): 44 s on 16 vCPUs (Intel Xeon).", "Together these used 17 vCPU-minutes."]}}